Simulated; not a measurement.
{"molecule": "Mg(NMe2)", "what": "The cross section and rate for the ionisation of (dimethylamido)magnesium by electrons, with its polarisability, in the gas", "formula": "C2H6MgN", "ligands": {"NMe2": "dimethylamido"}, "about": "Each species is calculated as one molecule in vacuum, in its lowest form found. Molecules are chosen to fill series, and some have never been made.", "series": ["The ions of M(NMe2), in the gas", "The ions of MgX, in the gas"], "method": {"structure": "The lowest form found of the neutral, a doublet, from starts that the learned potential OrbMol-v2 proposed. It was relaxed in ωB97X-D3(BJ), in PySCF.", "cross_section": "The binary-encounter-Bethe (BEB) model of Kim and Rudd (Phys. Rev. A 50, 3954), a formula with no fitted constant, on the binding and kinetic energies of Hartree–Fock orbitals from PySCF 2.15.1. Those are in def2-TZVP. The level with the largest share (96%) of the orbital that ωB97X-D3(BJ)'s ion lacks is moved to ωB97M-V's vertical ionisation energy, as is any that lies above that, and the others keep Hartree–Fock's energies, which are often too deep. The rates depend strongly on those levels, so they're rougher than the peak. It's the total over all the ions that a collision gives, but leaves out excitation followed by autoionisation. Orbitals of like energies are listed together. Atoms beyond Ne have that basis uncontracted, and SBKJC core potentials, after Huo and Kim (Chem. Phys. Lett. 319, 576). Ionisation from those cores is left out.", "on_G₀W₀'s_levels": "The same sum, on ωB97X-D3(BJ)'s orbitals in that basis, with their binding energies from PySCF's G₀W₀ (density-fitted, by analytic continuation), and with no level moved. Each estimates a band of the photoelectron spectrum, without spin–orbit coupling, though beyond about 20 eV a real band often breaks up into satellites. Levels that DFT puts deeper than 40 eV only keep DFT's energies, and are marked so. A level's make-up is Löwdin's, in the free atoms' orbitals. Each spin has levels of its own, which only roughly stand for the ion's multiplets.", "dipole_and_polarisability": "ωB97M-V without its VV10 term, in PySCF, with all electrons in x2c-TZVPPall and diffuse functions. The polarisability is the electronic part alone, from the dipole in small static fields."}, "checks_against_measurements": ["On 13 measured peak cross sections of main-group molecules (etchants, CO2 and halides of Si, Ga, Ge and Sn), BEB on Hartree–Fock's levels is off by a mean of 1.54 Å² (20.6%), and it misses the limits that were set beforehand (20% in values, 50% in their differences, and 85% of those with the right sign). Its mean signed error is -9.8%, and its largest is 3.71 Å². Its differences between related molecules are 38% off, and 10 of the 11 that are clearly not zero have the right sign. On those 13, BEB on G₀W₀'s levels is off by 22.7%, and misses the limits too. On 7 more (alcohols, oxides of nitrogen and C2H2), which are too few to judge, the two are off by 12.5% and 20.6%, or 16.1% and 19.5% with a rough value for SiMe4.", "The rates, and the cross sections away from the peak, aren't checked.", "On 240 measured photoelectron bands up to 20 eV, of 50 small closed-shell molecules with no metal (matched in order), G₀W₀ is off by a mean of 0.24 eV (1.6%) and at most 1.0 eV, which passes the limit of 3% that was set beforehand. On 58 measured first bands of closed shells, many with heavy atoms, G₀W₀ is off by a mean of 0.15 eV (1.3%) and at most 0.5 eV, which passes the limit of 3% that was set beforehand. Radicals' aren't checked.", "On 16 measured polarisabilities (of hydrides, halides, three metallocenes and OsO4), ωB97M-V is off by a mean of 0.31 Å³ (3.6%), which passes the limit of 6% that was set beforehand, as do its trends. It had no case like this one, so this counts as unchecked."], "vertical_ionisation_energy_eV": {"ωB97M-V": 6.98, "PBE0-D3(BJ)": 7.17, "r²SCAN-D4": 7.16, "B2GP-PLYP-D3(BJ)": 7.07, "CCSD(T)": 7.06}, "Hartree–Fock_orbitals_[binding_eV,kinetic_eV,electrons]": [[7.3, 7.5, 1, "moved to the ionisation energy"], [8.2, 38.4, 2], [11.4, 37.3, 1], [11.7, 36.4, 1], [13.1, 34.5, 2], [13.9, 27.3, 2], [15.3, 33.2, 2], [16.0, 25.6, 2], [16.3, 26.6, 2], [21.7, 38.8, 2], [25.0, 36.5, 2], [31.0, 45.8, 2], [305.4, 436.0, 4], [421.3, 601.9, 2]], "BEB_cross_section_Å²": {"8 eV": 0.334, "10 eV": 1.29, "12 eV": 2.16, "15 eV": 3.54, "20 eV": 6.0, "30 eV": 9.15, "50 eV": 11.3, "70 eV": 11.5, "100 eV": 10.9, "200 eV": 8.31, "500 eV": 4.74, "1000 eV": 2.84}, "its_peak": {"eV": 63, "Å²": 11.6}, "BEB_rate_coefficient_for_Maxwellian_electrons_m³_per_s": {"kT = 2 eV": {"value": 1.3e-15, "with_the_methods'_highest_and_lowest_ionisation_energies": [1.2e-15, 1.3e-15]}, "kT = 3 eV": {"value": 6.3e-15, "with_the_methods'_highest_and_lowest_ionisation_energies": [5.9e-15, 6.3e-15]}, "kT = 5 eV": {"value": 2.7e-14, "with_the_methods'_highest_and_lowest_ionisation_energies": [2.6e-14, 2.7e-14]}, "kT = 10 eV": {"value": 1e-13, "with_the_methods'_highest_and_lowest_ionisation_energies": [1e-13, 1e-13]}}, "on_G₀W₀'s_levels": {"G₀W₀_levels_[binding_eV,kinetic_eV,electrons,make-up]": [[7.3, 9.1, 1, "75% Mg 3s"], [7.4, 39.0, 2, "76% N 2p"], [10.6, 37.7, 1, "52% N 2p"], [10.9, 36.5, 1, "48% N 2p"], [12.4, 34.9, 2, "51% C 2p, 32% H 1s"], [13.2, 28.0, 2, "59% C 2p, 39% H 1s"], [14.4, 34.4, 2, "50% C 2p, 27% N 2p"], [14.8, 25.8, 2, "54% C 2p, 27% H 1s"], [15.2, 26.8, 2, "50% C 2p, 24% H 1s"], [19.3, 40.0, 2, "31% H 1s, 26% C 2p"], [22.2, 37.6, 2, "48% C 2s, 33% H 1s"], [26.4, 46.4, 2, "42% N 2s, 29% C 2s"], [279.4, 435.5, 4, "99% C 1s", "DFT's"], [390.3, 601.4, 2, "100% N 1s", "DFT's"]], "BEB_cross_section_Å²": {"8 eV": 0.304, "10 eV": 1.3, "12 eV": 2.28, "15 eV": 3.89, "20 eV": 6.71, "30 eV": 10.2, "50 eV": 12.6, "70 eV": 12.7, "100 eV": 11.9, "200 eV": 9.07, "500 eV": 5.16, "1000 eV": 3.08}, "its_peak": {"eV": 62, "Å²": 12.8}, "BEB_rate_coefficient_for_Maxwellian_electrons_m³_per_s": {"kT = 2 eV": 1.3e-15, "kT = 3 eV": 6.7e-15, "kT = 5 eV": 2.9e-14, "kT = 10 eV": 1.1e-13}, "agreement": "Its first level, at 7.33 eV, is 5% above ωB97M-V's vertical ionisation energy. Its peak is 10% above that on Hartree–Fock's levels, and its rate at kT = 3 eV is 6% above theirs."}, "in_ωB97M-V": {"dipole_moment_D": 1.7, "mean_polarisability_Å³": 13.3}, "atoms_in_ωB97X-D3(BJ)_Å": "Mg 0.000 0.000 0.000; C 2.476 0.869 -1.427; N 1.072 0.524 -1.498; C 0.593 0.627 -2.859; H 3.101 0.204 -2.047; H 2.671 1.899 -1.770; H 2.849 0.796 -0.398; H -0.470 0.365 -2.925; H 1.135 -0.045 -3.546; H 0.700 1.648 -3.263", "run_times": ["ωB97X-D3(BJ) relaxations of a neutral species, with its vibrations, and its single points in four functionals and with spin–orbit coupling, and its ions at that structure, its Hartree–Fock orbitals and its dipole in small fields, in PySCF (10 atoms): 623 s on 4 vCPUs (AMD EPYC).", "ωB97X-D3(BJ) single points of a neutral and its cation, with the neutral's Hartree–Fock orbitals and G0W0 levels, in PySCF (10 atoms): 36 s on 4 vCPUs (AMD EPYC)."]}